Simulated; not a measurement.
{"formula": "SnTeSe4", "space_group": "P2/m", "property": "dielectric response", "method": {"name": "r²SCAN perturbation theory for the field, and r²SCAN+rVV10 finite displacements for the vibrations, at 0 K", "program": "dft", "known_error": "In our tests against measurements, in r²SCAN, electronic permittivities were typically 5% off (81 crystals)."}, "notes": ["HSE06, or a U, can also open a gap in a crystal that is really a metal, and an insulator's response then doesn't apply to it.", "The remaining notes are on the crystal's structure and ground state.", "The ground state's two gaps alone don't show whether spin–orbit coupling has inverted the bands."], "caution": "The crystal's structure or ground state is in some doubt; see the notes after the results.", "values": {"static_permittivity": null, "electronic_permittivity": null, "ionic_permittivity": null, "refractive_index": null, "principal_refractive_indices": null, "birefringence": null, "reflectance_below_the_gap": null, "electronic_polarisability_Å3_per_formula_unit": null, "static_permittivity_tensor": null, "electronic_permittivity_tensor": null, "born_charges_e": null, "infrared_active_frequencies_cm-1": null, "permittivity_that_each_adds": null, "other_optical_frequencies_cm-1": null, "highest_polar_longitudinal_frequency_cm-1": null}, "structure": {"cell": {"a": 6.713, "b": 3.881, "c": 6.655, "beta": 109.32}, "sites": [["Sn", "1a", 0, 0, 0], ["Te", "1e", 0.5, 0.5, 0], ["Se", "2m", 0.2383, 0, 0.7379], ["Se", "2n", 0.2399, 0.5, 0.2545]], "relaxed_in": "r²SCAN+rVV10", "starting_structure": "a calculated one from the Alexandria database"}, "ground_state": {"method": "r²SCAN+rVV10", "program": "dft", "energy_above_hull_meV_per_atom": 19, "magnetic_order": "none"}, "notes_on_the_results": {"notes": ["No permittivity is given. In r²SCAN+rVV10 the crystal has no gap, so it screens a steady field completely.", "The crystal has no gap in r²SCAN+rVV10, and a separate run found one of 0.22 eV in HSE06. Band gap in HSE06, with spin–orbit coupling: 0.22 eV, against 0.22 eV without it. With it the least direct gap is 0.97 eV.", "The remaining notes are on the crystal's structure and ground state.", "The ground state's bands, in r²SCAN+rVV10, touch or overlap only slightly, and that functional can close a real gap."]}}